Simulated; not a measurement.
{"formula": "Sr4Ir2Ga3", "space_group": "C2/m", "property": "Mössbauer parameters", "of": {"nucleus": "193Ir"}, "method": {"name": "r²SCAN", "program": "dft", "known_error": "These runs use's own PAW data, which differ from the ground state's."}, "notes": ["Spin–orbit coupling is left out, which can move the gradients at and beside Ir. In our tests it moved some heavy elements' by next to nothing, and Bi's in Bi₂Se₃ by over half.", "Where the asymmetry is near 1, the signs and Vzz's axis say little."], "structure": {"cell": {"a": 16.695, "b": 4.043, "c": 7.517, "beta": 108.89}, "sites": [["Sr", "4i", 0.2286, 0, 0.1878], ["Sr", "4i", 0.4231, 0, 0.6134], ["Ir", "4i", 0.4158, 0, 0.0541], ["Ga", "2a", 0, 0, 0], ["Ga", "4i", 0.0998, 0, 0.7583]], "relaxed_in": "r²SCAN", "starting_structure": "a calculated one from the Alexandria database"}, "values": {"sites": {"Ir": {"isomer_shift_mm_per_s": 0.63, "quadrupole_splitting_mm_per_s": 3.12, "Vzz_1e21_V_per_m2": 17.6, "asymmetry": 0.98}}}, "ground_state": {"method": "r²SCAN", "program": "dft", "energy_above_hull_meV_per_atom": 58, "magnetic_order": "none"}, "notes_on_the_results": {"notes": ["The parameters are for atoms at rest. Velocities are for the γ ray of 73 keV. The splitting has the sign of eQVzz, for the ground level's tabulated quadrupole moment Q of +751 mb (Stone, IAEA, INDC(NDS)-0833, 2021).", "At Ir the asymmetry is so near 1 that the quadrupole splitting and Vzz have no sign.", "By Löwdin's projections in the DFT code, Ir's d orbitals hold 8.16 electrons, and dxy + dx²−y² − (dxz + dyz)/2 − dz² is +0.07, with z along the axis of Vzz. These counts move charge from anions to cations, so they compare only between sites with like neighbours, and to about 0.03 electron. A positive imbalance makes Vzz more positive, but uneven p orbitals, which aren't counted, often outweigh it.", "The isomer shift is against Ir metal, from the density at the nucleus by a straight line that is fitted to the measured shifts of 7 sites. So few sites make the known error itself unsure, and five of them are complex ions, which we calculated in salts of our own choice."]}, "run_times": {"this_property": ["r²SCAN single point with electric field gradients (9 atoms, 1,760 k-points): 44 s on 16 vCPUs (Intel Xeon).", "r²SCAN single point with electric field gradients on a coarser k-mesh as a check (9 atoms, 972 k-points): 2.2 min on 4 vCPUs (Intel Xeon).", "r²SCAN single point (9 atoms, 432 k-points): 14 s on 16 vCPUs (AMD EPYC).", "Together these used 24 vCPU-minutes."]}}